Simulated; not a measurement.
{"formula": "Cr2Fe3Al3", "space_group": "Immm", "property": "magnetic ground state among collinear orders", "method": {"name": "r²SCAN", "program": "dft", "known_error": "On metals of V to Ni other than oxides and halides in our tests, it told rightly whether a magnet has a net moment or is an antiferromagnet in 82 of 96, made strong magnets' net moments 14% too large on average, and gave moments to 13 of 22 that have no magnetic order. Its competing phases and elements may have used any of our builds. Put on one zero, their energies agreed within 0.13 meV per atom in nine of ten, but about one magnetic run in fifty ended in another state."}, "notes": ["The moments are spins alone, and a site's is that within a sphere whose radius is about 0.4 of its atom's shortest bond.", "A label such as Fe1 counts that element's sites, in the structure's order.", "r²SCAN puts the magnetic metals Cr, Fe and Co too low in energy beside many of their compounds, so one that has been made can seem unstable, most of all where that element is among its competing phases.", "Plain r²SCAN's moments in the antiferromagnetic metals that we tested were about right where the measured ones are large, but 1 to 2 μB too high where those are about 2 μB or less. Plain r²SCAN also gives moments, small or large, to many metals that have no magnetic order."], "caution": "Some of these results are doubtful; see the notes after them.", "structure": {"cell": {"a": 2.882, "b": 4.065, "c": 16.775}, "sites": [["Cr", "4i", 0, 0, 0.2544], ["Fe", "2a", 0, 0, 0], ["Fe", "4j", 0.5, 0, 0.373], ["Al", "2c", 0.5, 0.5, 0], ["Al", "4j", 0.5, 0, 0.1217]], "relaxed_in": "r²SCAN", "starting_structure": "a calculated one from the Alexandria database"}, "values": {"magnetic_order": "antiferromagnetic", "kind_of_order_is_decided_in_this_method": true, "net_moment_μB_per_formula_unit": 0.0, "site_moments_μB": {"Cr": [2.24, -2.24], "Fe1": [1.93, -1.93], "Fe2": [1.59, -1.59]}, "list_of_orders": [{"order": "the ground state's order (spins opposed in all of the Cr–Fe2 pairs at 2.46 Å, all of the Cr–Cr pairs at 2.50 Å and all of the Fe1–Fe2 pairs at 2.94 Å)", "energy_meV_per_magnetic_atom": -136}, {"order": "spins opposed in all of the Cr–Fe2 pairs at 2.46 Å, all of the Cr–Cr pairs at 2.50 Å and half of the Fe1–Fe2 pairs at 2.94 Å", "energy_meV_per_magnetic_atom": -106}, {"order": "spins opposed in none of the Cr–Fe2 pairs at 2.46 Å, all of the Cr–Cr pairs at 2.50 Å and all of the Fe1–Fe2 pairs at 2.94 Å (1.7 μB on Cr)", "energy_meV_per_magnetic_atom": -85}, {"order": "parallel spins (0.1 μB on Cr and 2.0 to 2.3 μB on Fe)", "energy_meV_per_magnetic_atom": 0}]}, "ground_state": {"method": "r²SCAN", "program": "dft", "energy_above_hull_meV_per_atom": 144}, "notes_on_the_results": {"notes": ["By their coarse meshes of k-points, the list's energies can be several meV off.", "Spins are opposed in all of the Cr–Fe2 pairs at 2.46 Å and in all of the Cr–Cr pairs at 2.50 Å.", "This is the lowest state found from 37 collinear starts. The list's distances and energies, per Cr or Fe atom, are from rougher runs with fewer k-points, on one structure close to the final one. With the two compared states relaxed and with the full k-points, this state lies 100 meV per Cr or Fe atom below parallel spins. The list leaves out further states, from −62 up."]}}